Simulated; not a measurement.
{"formula": "Ac2FeInO6", "space_group": "C2/m", "property": "refractive index and optical absorption", "method": {"name": "r²SCAN+U by independent particles, moved to HSE06's gap, without excitons, local fields, phonons or spin–orbit coupling", "program": "dft", "known_error": "We have no test on magnets, and in our tests on 54 other crystals with direct gaps over 1.2 eV, it missed the refractive index measured below the gap by 3% on average."}, "notes": ["In a magnet one shift for all transitions is crude, and those within an ion's own shell, which colour many such crystals, are missing.", "The onsets share the error of HSE06's gap. In our tests on 44 magnetic insulators of 3d metals, HSE06 missed the measured gap, mostly an edge of absorption, by 0.7 eV on average, and was usually too wide.", "The remaining notes are on the crystal's structure and ground state.", "In our tests on oxides, the gap in r²SCAN with a U missed measured ones by 0.5 eV on average, and was about as often too wide as too narrow.", "r²SCAN+U can choose the wrong magnetic order, or give one to a crystal that really has none."], "structure": {"cell": {"a": 9.998, "b": 5.756, "c": 5.834, "beta": 125.22}, "sites": [["Fe", "2a", 0, 0, 0], ["In", "2d", 0, 0.5, 0.5], ["Ac", "4i", 0.2511, 0, 0.7601], ["O", "4i", 0.2422, 0, 0.3251], ["O", "8j", 0.0469, 0.2439, 0.8055]], "relaxed_in": "r²SCAN+U (U = 2.5 eV on Fe)", "starting_structure": "a calculated one from the Alexandria database"}, "values": {"refractive_index_at_long_wavelengths": 2.1, "electronic_permittivity": 4.42, "refractive_index_at_589_nm": 2.16, "refractive_index_at_589_nm_by_polarisation": {"at 36° from a": 2.15, "at 27° from b": 2.15, "at 10° from c": 2.18}, "birefringence_at_long_wavelengths": 0.031, "birefringence_at_589_nm": 0.033, "abbe_number": 28, "onset_of_direct_absorption_at_1_per_μm_eV": 3.88, "onset_above_band_gap_eV": 0.42, "onset_of_direct_absorption_at_10_per_μm_eV": 4.57, "direct_absorption_at_589_nm_per_μm": 0, "efficiency_of_an_ideal_solar_cell_0.5_μm_thick_by_direct_absorption_percent": 0.2}, "ground_state": {"method": "r²SCAN+U", "program": "dft", "energy_above_hull_meV_per_atom": 31, "magnetic_order": "antiferromagnetic"}, "notes_on_the_results": {"notes": ["Every transition is moved up by 1.00 eV, which makes the least direct gap 3.45 eV, as in HSE06. That is also its band gap.", "The transition across r²SCAN+U's least direct gap is forbidden or nearly so: its Kane energy 2|p|²/m is under 0.01 eV. No transition at that point up to 3.0 eV higher has a mean Kane energy of 1 eV.", "Direct absorption that is under 1 per μm, but can still matter in a thick piece, begins at the least direct gap of 3.45 eV.", "The polarisations' onsets lie close together: their spread, from where one reaches 1 per μm to where all do, is 0.05 eV.", "Up to 10 eV, the mean ε₂, smoothed by 0.1 eV, has peaks of 3.8 at 5.5 eV and 5.9 at 9.2 eV."]}, "run_times": {"this_property": ["HSE06 single point with band energies (20 atoms, 24 k-points, bands at 5 k-points, spin-polarised): 54 s on 32 vCPUs (Intel Xeon).", "r²SCAN+U single point with independent-particle optics, 2 runs (20 atoms, 150 k-points, spin-polarised): 40 s (1 k-point for the optics, 87 empty bands) and 38 min (118 empty bands, k·p interpolation between the k-points) on 16 vCPUs (AMD EPYC).", "Together these used 11 vCPU-hours."]}}